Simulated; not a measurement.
{"formula": "PdS2", "space_group": "Pbca", "property": "a structure, formation energy and energy above competing phases from up to four learned potentials", "method": {"name": "a look by learned potentials, starting from the crystal as relaxed in r²SCAN+rVV10", "program": "UPET 0.3.1; MACE 0.3.16; ASE 3.30", "run_in": "the learned potential PET-MAD", "as_run": ["Learned potentials relaxed the crystal again, with its symmetry kept, so the structure and all values here come from their relaxations and not from DFT's. They give no moments and no gap. This is PET-MAD's structure."], "in_general": "Up to four learned potentials, and not DFT, relax the crystal, its elements and its likeliest competing phases: PET-MAD 1.6 and PET-OMATPES, which learned r²SCAN, and PET-OMat and MACE-MPA-0, which learned PBE. The first that suits it gives the values. None has dispersion or tells magnetic orders apart. For nine in ten dense, nonmagnetic crystals, volume was within 1% of r²SCAN's, and energy above competing phases within 25 meV per atom. ASE relaxes each structure, and our own scripts compare their energies. A gas is taken as a solid, with a fixed correction to r²SCAN's gas in the potentials that learned that functional.", "caveats": ["This crystal's bonds form no network in three dimensions. If its parts are held together only weakly, the volume can be far off, since the energy then changes little with the gaps between them and no potential has dispersion."]}, "notes": ["potential | learned from | space group | volume (Å³ per atom) | formation energy (eV per atom) | height above the lowest mixture (meV per atom) | height above the formula's lowest other listed structure (meV per atom)", "This crystal's bonds form no network in three dimensions. If its parts are held together only weakly, the volume can be far off, since the energy then changes little with the gaps between them and no potential has dispersion.", "Fixed settings of the potentials' relaxations of a crystal and its competing phases, unless a run says otherwise: BFGS moves the atoms and the cell together, in steps of up to 0.15 Å, until the forces are under 0.003 eV/Å or ten energies in a row lie within 0.04 meV per atom. It stops after 300 steps, or fewer in a cell of over 20 atoms, and has then settled only if its energy moved by under 2 meV per atom in the last fifth of those steps."], "structure": {"cell": {"a": 5.479, "b": 5.562, "c": 7.512}, "sites": [["Pd", "4a", 0, 0, 0], ["S", "8c", 0.1049, 0.1104, 0.4175]], "relaxed_in": "r²SCAN+rVV10", "starting_structure": "a measured one from the Crystallography Open Database"}, "values": {"volume_in_a_learned_potential_at_its_own_relaxed_structure_in_Å³_per_atom": 20.16, "formation_energy_in_a_learned_potential_at_its_own_relaxed_structures_in_eV_per_atom": -0.344, "energy_above_competing_phases_in_a_learned_potential_at_its_own_relaxed_structures_in_meV_per_atom": -27}, "notes_on_the_results": {"notes": ["Learned potentials relaxed the crystal again, with its symmetry kept, so the structure and all values here come from their relaxations and not from DFT's. They give no moments and no gap. This is PET-MAD's structure.", "Relaxed PdS₂: space group Pbca, 12 atoms in the primitive cell, 20.16 Å³ per atom, 4.68 g/cm³", "{\"group\": \"Pbca\", \"cell\": {\"a\": 5.489, \"b\": 5.575, \"c\": 7.903}, \"sites\": [[\"Pd\", \"4a\", 0, 0, 0], [\"S\", \"8c\", 0.1052, 0.1106, 0.4221]]}", "Neighbours: Pd has 4 S (2 at 2.33 and 2 at 2.34 Å) [PdS₄ square, angles 87 to 93°]. S has 1 S at 2.09 Å and 2 Pd at 2.33 and 2.34 Å. The shortest Pd–Pd distance is 3.91 Å.", "The strongest bonds, judged by their lengths, form layers, and the shortest contact between those is Pd–S at 3.44 Å.", "PET-MAD | r²SCAN | Pbca | 20.16 | −0.344 | −27 | 0", "PET-OMATPES | r²SCAN | Pbca | 20.06 | −0.344 | −29 | 1", "MACE-MPA-0 | PBE | Pbca | 22.66 | −0.271 | −4 | −3", "Each potential's energies are on its own scale. It relaxed the elements too, and the listed phases that were likeliest to compete: 3 compounds of other formulas and one other structure of this formula. In PET-MAD the energy above these competing phases is −27 meV per atom, which is the height above the mixture. The crystal lies within 5 meV per atom of the lowest other listed structure in that potential, which counts as a tie.", "PET-OMat gave no structure, since the crystal's parts lie further apart than it can feel. Given the above, the following numbers count as no result, and can be far off. PET-OMat, which ended with a gap too wide for it to feel across, gave a volume of 28.85 Å³ per atom, a formation energy of −0.292 eV per atom, a height of −35 meV per atom above the lowest mixture and a height of 0 meV per atom above the formula's lowest other listed structure.", "In each potential, the lowest mixture is 67% PdS (structure by analogy, space group P4_2/mmc) and 33% elemental S (space group Fddd), by atoms. In each potential, the formula's lowest other listed structure is PdS₂ (structure by analogy, space group P2_1/c).", "Relaxing the crystal took 16 steps in PET-MAD, 8 steps in PET-OMATPES (from PET-MAD's result) and 24 steps in MACE-MPA-0."]}, "run_times": {"this_calculation": ["The learned potentials MACE-MPA-0, PET-MAD, PET-OMat and PET-OMATPES, relaxation in each, 9 runs: from 24 s (1 atom) to 1.9 min (32 atoms) on 4 vCPUs (AMD EPYC), summing to 6.0 min."]}}